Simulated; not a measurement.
{"formula": "BaPbI4", "space_group": "C2/m", "property": "one free layer's structure and bands, and the energy to peel it off the crystal", "method": {"name": "r²SCAN+rVV10, with HSE06 for the gap that is marked so", "program": "dft", "known_error": "In our tests its exfoliation energies lay within the wide scatter of measurements for three crystals and 35% under the one measurement for a fourth, the gaps of 11 monolayers were on average a fifth narrower than tunnelling spectra give on a substrate (which itself narrows them), and the ionisation energies of three dichalcogenides were within 0.15 eV of the usual values on a substrate, so that with the narrow gaps their affinities came out 0.4 to 0.6 eV too large, while wide-gap BN's ionisation energy was 1.5 eV too small. Those tests were all without HSE06."}, "notes": ["X lies along the layer's a, and Y along its b.", "The layer's other figures leave out spin–orbit coupling.", "The shortest contact between the crystal's layers is I–I.", "The layer was relaxed with about 14 Å of vacuum between its images, keeping its symmetry, and wasn't tested for distortions or unstable vibrations. Its cell is converged to about 0.3% by its stress, with any steps made between relaxations in fixed cells.", "The space group and the ground state are the bulk crystal's, as are the sizes of the errors in the later notes, though their warnings about the method hold for the layer too.", "The remaining notes are on the crystal's structure and ground state.", "Without spin–orbit coupling, the gap in r²SCAN+rVV10 of a halide of Tl or Pb is typically about 10% too narrow.", "With spin–orbit coupling a gap in r²SCAN+rVV10 is usually too narrow, so it needn't be nearer the real one than the gap without."], "caution": "Some of these results are doubtful; see the notes after them.", "structure": {"free_layer": {"layer_group_in_its_standard_setting": "p2/m11", "cell": {"a": 4.803, "b": 8.388, "gamma": 90.0}, "columns": ["element", "x", "y", "height_Å"], "atoms": [["Ba", 0.0, 0.0, 0.0], ["Pb", 0.5, 0.5, 0.0], ["I", 0.5, 0.8143, -1.879], ["I", 0.0, 0.3489, -1.814], ["I", 0.0, 0.6511, 1.814], ["I", 0.5, 0.1857, 1.879]], "relaxed_in": "r²SCAN+rVV10"}, "bulk_crystal": {"cell": {"a": 16.173, "b": 4.813, "c": 8.417, "beta": 121}, "sites": [["Ba", "2a", 0, 0, 0], ["Pb", "2d", 0, 0.5, 0.5], ["I", "4i", 0.1312, 0, 0.781], ["I", "4i", 0.367, 0, 0.6825]], "relaxed_in": "r²SCAN+rVV10", "starting_structure": "a calculated one, made by putting other elements into a structure from the Materials Project or the Crystallography Open Database and relaxing it with the learned potential PET-OMat"}}, "values": {"exfoliation_energy_meV_per_Å2": 9.5, "exfoliation_energy_meV_per_atom": 64, "exfoliation_energy_from_a_better_stacking_meV_per_Å2": 9.9, "layer_band_gap_eV": 3.27, "layer_gap_is_direct": false, "layer_least_direct_gap_eV": 3.49, "layer_valence_top_at": "a point 0.7 of the way from Γ to X", "layer_conduction_bottom_at": "Γ", "layer_band_gap_hse06_eV": 3.65, "layer_band_gap_with_spin_orbit_eV": 2.63, "layer_ionisation_energy_eV": 6.82, "layer_electron_affinity_eV": 3.55, "layer_magnetic_order": "none", "layer_thickness_between_outermost_nuclei_Å": 3.76, "layer_strain_when_freed_percent": {"least": -0.3, "greatest": -0.2}, "layer_spacing_in_the_crystal_Å": 6.93, "shortest_contact_between_layers_Å": 4.19}, "ground_state": {"method": "r²SCAN+rVV10", "program": "dft", "energy_above_hull_meV_per_atom": 61, "magnetic_order": "none"}, "notes_on_the_results": {"notes": ["By an estimate from runs of rigid layers, the crystal would gain 0.4 meV/Å² by sliding its layers to another stacking.", "Where the edges lie is less sure than the gap, since other valleys may come close.", "In HSE06, by the DFT code, at the same positions and without spin–orbit coupling, the layer's gap is 3.65 eV, indirect by 0.22 eV. The crystal's gap in HSE06 is 3.36 eV.", "In the DFT code's r²SCAN+rVV10, the layer's gap is 2.63 eV with spin–orbit coupling and 3.27 eV without."]}, "run_times": {"this_property": ["r²SCAN+rVV10 single point, 10 runs (6 atoms): from 7 s to 23 s (both of those: 60 k-points) on 4 vCPUs, summing to 2.0 min.", "r²SCAN+rVV10 relaxation in a fixed cell, 2 runs (6 atoms, 15 k-points, cell with vacuum, 4 steps): 18 to 42 s each on 4 vCPUs.", "r²SCAN+rVV10 relaxation in a fixed cell, 2 runs (6 atoms, 15 k-points, cell with vacuum, 4 steps): 3 s each on one H100 GPU.", "r²SCAN+rVV10 single point, 2 runs (6 atoms, cell with vacuum): 7 s (8 k-points) and 14 s (15 k-points) on 4 vCPUs.", "r²SCAN+rVV10 single point with band energies, 4 runs (6 atoms, cell with vacuum): from 14 s (15 k-points, bands at 53 k-points) to 17 s (12 k-points, bands at 53 k-points) on 16 vCPUs, summing to 61 s.", "r²SCAN+rVV10 single point with band energies, 2 runs (6 atoms, bands at 10 k-points, cell with vacuum): 12 s (15 k-points) and 12 s (12 k-points) on 4 vCPUs (AMD EPYC).", "HSE06 single point with band energies (6 atoms, 8 k-points, bands at 2 k-points, cell with vacuum): 24 s on 32 vCPUs (AMD EPYC).", "HSE06 single point with band energies (6 atoms, 45 k-points, bands at 4 k-points): 14 s on 16 vCPUs (AMD EPYC).", "r²SCAN+rVV10+SOC single point with band energies, 2 runs (6 atoms, 8 k-points, cell with vacuum): 14 s (bands at 13 k-points) and 15 s (with a search for the band edges over many further k-points) on 16 vCPUs (AMD EPYC).", "Together these used 56 vCPU-minutes and 7 s of an H100."]}}